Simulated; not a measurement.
{"property": "formation energy and charge levels of a defect in a 2D semiconductor or insulator", "host": "monolayer HfS₂ (1T)", "formula": "HfS2", "defect": "Mn on a site of Hf beside O on a site of S", "symbol": "Mn_Hf–O_S", "series": ["Atoms on a site of Hf, beside O on a site of S, in monolayer HfS₂, with what is put in changing", "Monolayers with Mn on the site of a cation beside O on the site of an anion, with the host changing"], "method": "Plane-wave PAW DFT in our DFT code, on a free-standing monolayer that repeats only in its plane, with no symmetry and no vibrations. r²SCAN+rVV10 made 91 rough relaxations in a cell of 36 sites at one k-point, from different sites, remade bonds, random moves and net spins, and from the lowest neutral shapes among 120 relaxations in a learned potential. The search had no starts from the learned potential PET-MAD. In 3,051 other cases its starts gave a neutral form over 0.1 eV (4% of a typical gap) below the other first starts' in 1.0%, and such a form of another defect in 2.4%. That test covered only neutral states. r²SCAN+rVV10 relaxed the lowest few at each charge in the main cell of 108 sites at Γ, and HSE06, which has no dispersion here, relaxed the lowest few of those, and each charge's shape at the next. r²SCAN+rVV10 also tried HSE06's lowest. rev-vdW-DF2 relaxed only r²SCAN+rVV10's lowest, or failing that HSE06's. Each of these three functionals has its own lattice, which is held. Forces were brought under 0.025 eV/Å. The charges from −2 to +2 were tried. The screened hybrid is a single point on HSE06's structure. It is r²SCAN with a share of exact exchange that follows the sheet's calculated screening, from 10% at short range to 100% at long range. Spin–orbit coupling is only in the values that name it, which are single points with any moment along the normal. Each listed charge's lowest state in the main cell was tested by our DFT code's search for lower electronic states. A charged cell is corrected to a lone defect by our own form of the dielectric-slab correction (after Komsa and others, Phys. Rev. X 4, 031044), with r²SCAN+rVV10's static polarisabilities and the far atoms' potentials.", "lab_check_and_known_error": "This kind missed its lab check for levels, sites and ionisation energies, and passed it for the type of doping. The levels were measured by tunnelling in Mo and W dichalcogenides on substrates, while these sheets are free, and are themselves uncertain by 0.1 to 0.35 eV. With spin–orbit shifts added, HSE06's one-electron levels missed 21 measured depths by 0.30 eV on average (14% of the gap, against a mark of 10%), mostly by being shallower, and ordered 87% of clearly different pairs rightly. Its charge transition levels missed 12 by 0.29 eV (15%), the screened hybrid's by 0.27 (14%), and both ordered only 55% rightly. HSE06 had the measured type of doping in 24 of 26 cases, and the site, shape or spin in 10 of 14, some of them measured on thicker crystals, and two hosts' ionisation energies missed by 3% on average. Before doubtful measurements were set aside those were 25 of 29, 10 of 15 and, for three hosts, 6%. No formation energy was checked against a measurement. In r²SCAN+rVV10, and mostly in Mo and W dichalcogenides, a cell about twice as large moved formation energies and levels by 0.02 eV on average (under 1% of the mean energy or gap), though a shallow carrier's can move by 0.2. In that functional VASP repeated 49 formation energies to 0.02 eV on average (0.7% of their mean size), and 99 levels to under 0.01 eV (0.3% of the gap). In 59 cases from across this kind, a search with three times the starts found an HSE06 state that was over 0.1 eV lower (4% of a typical gap) at 10 of 195 charges, by up to 0.85 eV, though at none in a Mo or W dichalcogenide.", "definitions": "A defect counts as named while its guests stay near their sites and no other atom leaves its own by most of a bond. Other defects of the same atoms, such as swaps, weren't searched in full. Charge transition levels are thermodynamic, between the lowest shapes and spins found at each charge, and include the weakly screened energy of charging a sheet in vacuum. Of the band gaps, only the screened hybrid's and G₀W₀'s have that energy too, so a level just beyond another method's edge (a negative depth) can be inside a free sheet's gap. The screened hybrid's depths can be a few tenths of an eV too large, as its gap is mostly wider than G₀W₀'s and lacks spin–orbit coupling. A substrate or a dielectric would narrow the gap, and make donors and acceptors shallower. A carrier spreads over the cell if its mean weight on the outer half of the atoms is over 60% of that on all. A charge that is only such a carrier isn't counted, and a method that doesn't hold a charge has no value for its levels. A defect that is positive at mid-gap acts as a donor, and one that is negative as an acceptor, while a neutral one may still be a deep trap. There two charges are given where a level lies within 0.1 eV, and a neutral defect's spread carrier counts as given up. The screening length is 2π times the in-plane polarisability. One-electron levels are Kohn–Sham eigenvalues above that method's valence band, aligned by the far atoms with no charge correction. They're among the ten bands on either side of the last filled one, less those that spread over the cell. Without spin or spin–orbit coupling each holds two electrons. HSE06's solid reservoirs have r²SCAN+rVV10's cells, which are scaled to its own minimum unless they hold layers, chains or molecules. In a limit that is rich in one of the host's elements, the monolayer sets the other's, and no further compound is considered. A method in which the monolayer is unstable against its elements has no such limits. Heights count from the bent sheet, and nearest atoms are in Å from the defect's middle, with z along the normal. Moments are Hirshfeld's. A small v is a vacancy.", "notes": ["The functionals differ over magnetic metals, and HSE06 suits them least, so formation energies from metallic Mn are less sure, though the levels don't rest on that. In HSE06, r²SCAN+rVV10 and rev-vdW-DF2 that metal has 4.0, 2.8 and 0.5 μB, and a cohesion of 2.3, 3.3 and 4.0 eV an atom.", "At the charge +1, r²SCAN+rVV10's state has another shape than HSE06's, and lies over 1 eV above one whose hole is spread, so that method's values and those of the runs that start from it are left out.", "In the screened hybrid the charge +2 is stable over less than 0.15 eV, which is within the method's error."], "host_values": {"lattice_constants_Å": {"HSE06": [3.649], "r²SCAN+rVV10": [3.633], "rev-vdW-DF2": [3.629]}, "bonds_in_HSE06_Å": {"Hf–S": [2.55]}, "band_gap_eV": {"HSE06": 2.18, "screened hybrid": 3.05, "r²SCAN+rVV10": 1.63, "rev-vdW-DF2": 1.22, "r²SCAN+rVV10 with spin–orbit coupling": 1.56, "G₀W₀ from r²SCAN, on HSE06's structure": 3.04}, "valence_band_from_the_vacuum_eV": {"HSE06": -7.06, "screened hybrid": -7.5, "r²SCAN+rVV10": -6.71, "rev-vdW-DF2": -6.52, "r²SCAN+rVV10 with spin–orbit coupling": -6.64}, "static_screening_length_in_r²SCAN+rVV10_Å": 101.8, "carriers_trapped_by_the_perfect_sheet": {"about": "In the same cells and methods, the sheet with no defect was searched for a pair of holes or of electrons that traps itself, from joined atoms and broken bonds, and in HSE06 for a single carrier, from a few distortions. A positive depth means that they are lower trapped than in the band, and a negative one that the state is metastable. No barrier to trapping was calculated, and none of this was checked against a measurement.", "states": [{"carriers": "two holes", "structure_in_HSE06": "Of the host's atoms, these have drawn together: S–S from 3.65 to 2.09 Å. Of the host's atoms, these have drawn apart: Hf–S from 2.55 to 3.66 Å (×2). The sheet bends by 0.2 Å across the cell.", "transition": "(+2/0)", "above_the_valence_band_eV": {"HSE06": -0.27, "screened hybrid": 0.06, "r²SCAN+rVV10": -0.7}}]}, "formation_energy_eV_per_formula_unit": {"HSE06": -5.32, "r²SCAN+rVV10": -5.21, "rev-vdW-DF2": -4.72}}, "formation_energy_when_neutral_eV": {"from α-Mn, O₂ gas, hcp Hf and α-S": {"HSE06": 1.85, "r²SCAN+rVV10": 1.3, "rev-vdW-DF2": 1.47}, "on the two limits": "They are lower bounds, since a guest's own compounds with the host's elements may form first, which can raise them by several eV.", "Hf-rich, with Mn from α-Mn and O from O₂ gas": {"HSE06": -0.81, "r²SCAN+rVV10": -1.3, "rev-vdW-DF2": -0.89}, "S-rich, with Mn from α-Mn and O from O₂ gas": {"HSE06": -3.47, "r²SCAN+rVV10": -3.91, "rev-vdW-DF2": -3.25}}, "energy_to_part_it_into_its_two_neutral_defects_eV": {"HSE06": -0.36, "r²SCAN+rVV10": -0.4, "rev-vdW-DF2": -0.39}, "charge_with_the_Fermi_level_at_mid_gap": {"HSE06": "-1", "screened hybrid": "-1"}, "charges_stable_within_the_gap": {"HSE06": [0, -1, -2], "screened hybrid": [2, 0, -1, -2]}, "charge_transition_levels": [{"transition": "(+2/+1)", "caution": "Some of these results are doubtful; see the notes after them.", "from_the_vacuum_eV": {"HSE06": -7.45, "screened hybrid": -7.35}, "above_the_valence_band_eV": {"HSE06": -0.39, "screened hybrid": 0.15}, "below_the_conduction_band_eV": {"HSE06": 2.57, "screened hybrid": 2.91}, "notes_on_the_results": {"caution": ["In HSE06 and the screened hybrid the perfect sheet's own level for trapped holes is deeper than this one or within 0.2 eV of it, so in this step the defect holds them little better, if at all. In the screened hybrid the charge +1 is never the lowest (negative U)."]}}, {"transition": "(+1/0)", "caution": "Some of these results are doubtful; see the notes after them.", "from_the_vacuum_eV": {"HSE06": -7.12, "screened hybrid": -7.35}, "above_the_valence_band_eV": {"HSE06": -0.06, "screened hybrid": 0.15}, "below_the_conduction_band_eV": {"HSE06": 2.24, "screened hybrid": 2.91}, "notes_on_the_results": {"caution": ["In the screened hybrid the perfect sheet's own level for trapped holes is deeper than this one or within 0.2 eV of it, so in this step the defect holds them little better, if at all. In the screened hybrid the charge +1 is never the lowest (negative U)."]}}, {"transition": "(0/-1)", "from_the_vacuum_eV": {"HSE06": -6.5, "screened hybrid": -6.43, "r²SCAN+rVV10": -6.1, "rev-vdW-DF2": -5.9, "r²SCAN+rVV10 with spin–orbit coupling": -6.11}, "above_the_valence_band_eV": {"HSE06": 0.56, "screened hybrid": 1.07, "r²SCAN+rVV10": 0.61, "rev-vdW-DF2": 0.62, "r²SCAN+rVV10 with spin–orbit coupling": 0.54}, "below_the_conduction_band_eV": {"HSE06": 1.62, "screened hybrid": 1.99, "r²SCAN+rVV10": 1.02, "rev-vdW-DF2": 0.6, "r²SCAN+rVV10 with spin–orbit coupling": 1.03}}, {"transition": "(-1/-2)", "from_the_vacuum_eV": {"HSE06": -5.32, "screened hybrid": -5.27, "r²SCAN+rVV10": -4.99, "rev-vdW-DF2": -4.79, "r²SCAN+rVV10 with spin–orbit coupling": -4.99}, "above_the_valence_band_eV": {"HSE06": 1.73, "screened hybrid": 2.22, "r²SCAN+rVV10": 1.71, "rev-vdW-DF2": 1.73, "r²SCAN+rVV10 with spin–orbit coupling": 1.65}, "below_the_conduction_band_eV": {"HSE06": 0.45, "screened hybrid": 0.83, "r²SCAN+rVV10": -0.09, "rev-vdW-DF2": -0.5, "r²SCAN+rVV10 with spin–orbit coupling": -0.09}}, {"transition": "(+2/0)", "from_the_vacuum_eV": {"HSE06": -7.28, "screened hybrid": -7.35, "r²SCAN+rVV10": -7.3, "rev-vdW-DF2": -7.19, "r²SCAN+rVV10 with spin–orbit coupling": -7.29}, "above_the_valence_band_eV": {"HSE06": -0.23, "screened hybrid": 0.15, "r²SCAN+rVV10": -0.59, "rev-vdW-DF2": -0.67, "r²SCAN+rVV10 with spin–orbit coupling": -0.65}, "below_the_conduction_band_eV": {"HSE06": 2.41, "screened hybrid": 2.91, "r²SCAN+rVV10": 2.21, "rev-vdW-DF2": 1.89, "r²SCAN+rVV10 with spin–orbit coupling": 2.22}, "notes_on_the_results": {"caution": ["In HSE06 and the screened hybrid the perfect sheet's own level for trapped holes is deeper than this one or within 0.2 eV of it, so in this step the defect holds them little better, if at all."]}}], "agreement_of_the_methods": "HSE06, r²SCAN+rVV10 and rev-vdW-DF2 agree on the sign of the formation energy from the elements, and span 0.55 eV, or 30% of the largest. HSE06 and screened hybrid agree on its charge at mid-gap. From the vacuum, the 2 functionals' (+2/+1) levels span 0.10 eV, or 5% of HSE06's gap. From the vacuum, the 2 functionals' (+1/0) levels span 0.23 eV, or 11% of HSE06's gap. From the vacuum, the 4 functionals' (0/-1) levels span 0.60 eV, or 27% of HSE06's gap. From the vacuum, the 4 functionals' (-1/-2) levels span 0.53 eV, or 24% of HSE06's gap. From the vacuum, the 4 functionals' (+2/0) levels span 0.16 eV, or 7% of HSE06's gap.", "states": [{"charge": 2, "method": "HSE06", "net_spin_μB": 3, "structure": "One Mn lies 0.11 Å along the normal and 0.50 Å sideways from a site of Hf, with 1 O at 1.88 Å, 5 S at 2.27, 2.33, 2.40, 2.42 and 2.47 Å and 3 Hf at 3.20, 3.26 and 3.54 Å. One O lies 0.77 Å inwards and 0.12 Å sideways from a site of S, with 1 Mn at 1.88 Å and 2 Hf at 2.10 Å. Around a taken site of Hf, S–S has closed from 3.65 to 3.18 Å and S–S has closed from 3.65 to 3.20 Å. The two sites are 2.55 Å apart. Of the host's atoms, these have drawn together: S–S from 3.56 to 2.15 Å. The sheet bends by 0.2 Å across the cell. The Mn and the O are 1.88 Å apart.", "largest_moments_μB": ["Mn 3.30", "S -0.11", "S -0.10", "S -0.09"], "Bader_charges_e": ["Mn +1.46", "O -1.26"], "one_electron_levels_in_the_gap_eV": {"HSE06": ["0.99: up, empty, 57% on S, 28% on Mn, 8% on Hf, 6% on O", "1.12: up, empty, 56% on S, 30% on Mn, 10% on Hf", "2.10: down, empty, 61% on S, 28% on Hf, 11% on Mn"], "r²SCAN+rVV10 with spin–orbit coupling": ["0.49: empty", "0.76: empty", "1.16: empty", "1.37: empty", "1.46: empty"]}, "charge_correction_eV": 1.88, "nearest_atoms": ["Mn 0.05 -0.86 -0.18", "O -0.05 0.86 0.56", "S -1.54 -2.40 0.81", "S -0.40 -3.04 -0.90", "Hf 1.66 1.90 -0.07", "Hf -1.79 1.83 -0.13", "S 1.75 -0.26 -1.56", "S 1.57 -2.04 1.37", "S -1.75 -0.23 -1.64", "S -0.08 3.01 -1.59", "S -3.62 0.63 1.22", "Hf 3.55 -1.27 0.03", "S -1.89 3.88 1.36", "S 3.47 0.87 1.38", "S 1.68 3.94 1.38", "Hf 1.75 -4.45 0.33", "Hf -3.80 -1.30 -0.40"]}, {"charge": 1, "method": "HSE06", "net_spin_μB": 4, "structure": "One Mn lies 0.08 Å along the normal and 0.47 Å sideways from a site of Hf, with 1 O at 2.13 Å, 5 S at 2.31, 2.39, 2.44, 2.46 and 2.53 Å and 3 Hf at 3.20, 3.30 and 3.43 Å. One O lies 0.65 Å inwards and 0.26 Å sideways from a site of S, with 2 Hf at 2.02 Å and 1 Mn at 2.13 Å. Around a taken site of Hf, S–S has closed from 3.65 to 3.17 Å. The two sites are 2.55 Å apart. Of the host's atoms, these have drawn together: S–S from 3.56 to 2.18 Å. The sheet bends by 0.2 Å across the cell. The Mn and the O are 2.13 Å apart.", "largest_moments_μB": ["Mn 3.91", "S -0.08", "O 0.08", "S 0.06"], "Bader_charges_e": ["Mn +1.40", "O -1.32"], "one_electron_levels_in_the_gap_eV": {"HSE06": ["1.28: up, empty, 60% on S, 29% on Mn, 10% on Hf"]}, "charge_correction_eV": 0.48, "nearest_atoms": ["Mn 0.08 -0.97 -0.19", "O -0.08 0.97 0.67", "S -1.51 -2.52 0.71", "Hf -1.77 1.76 -0.10", "Hf 1.60 1.84 -0.02", "S -0.45 -3.30 -1.03", "S 1.77 -0.24 -1.58", "S 1.58 -2.17 1.32", "S -1.77 -0.27 -1.65", "S -0.08 2.98 -1.59", "Hf 3.49 -1.32 -0.06", "S -1.92 3.85 1.35", "S 1.67 3.92 1.40", "S -3.64 0.57 1.20", "S 3.47 0.78 1.38", "Hf -3.75 -1.35 -0.46", "Hf 1.70 -4.54 0.24"]}, {"charge": 0, "method": "HSE06", "net_spin_μB": 3, "structure": "One Mn lies 0.11 Å along the normal and 0.05 Å sideways from a site of Hf, with 1 O at 2.28 Å, 5 S at 2.39 (×3) and 2.41 (×2) Å and 6 Hf at 3.45 (×2), 3.60 (×2) and 3.70 (×2) Å. One O lies 0.71 Å inwards and 0.07 Å sideways from a site of S, with 2 Hf at 2.01 Å and 1 Mn at 2.28 Å. The two sites are 2.55 Å apart. The Mn and the O are 2.27 Å apart.", "largest_moments_μB": ["Mn 3.62", "S -0.27", "S -0.12", "S -0.11", "S -0.06", "S -0.06"], "Bader_charges_e": ["Mn +1.42", "O -1.30"], "one_electron_levels_in_the_gap_eV": {"HSE06": ["1.13: up, empty, 64% on S, 23% on Mn, 9% on Hf", "1.57: up, empty, 60% on S, 26% on Mn, 13% on Hf"], "r²SCAN+rVV10 with spin–orbit coupling": ["0.81: empty", "1.12: empty"]}, "nearest_atoms": ["Mn 0.00 -1.06 -0.17", "O 0.00 1.06 0.65", "Hf -1.67 1.95 -0.04", "Hf 1.67 1.95 -0.03", "S 1.65 -2.02 1.27", "S -1.65 -2.02 1.27", "S 0.00 -3.11 -1.39", "S 1.75 -0.13 -1.54", "S -1.75 -0.13 -1.54", "S 0.00 3.16 -1.55", "S 3.58 0.98 1.36", "S -3.58 0.98 1.36", "S -1.79 4.10 1.37", "S 1.79 4.10 1.37", "Hf 3.60 -1.10 -0.11", "Hf -3.60 -1.10 -0.11", "Hf 1.84 -4.26 0.05", "Hf -1.84 -4.26 0.05"], "next_states_found": [{"higher_by_eV": {"HSE06": 0.33}, "net_spin_μB": 5, "structure": "One Mn lies 0.12 Å along the normal and 0.14 Å sideways from a site of Hf, with 5 S at 2.41 (×4) and 2.57 Å and 6 Hf at 3.50 (×2), 3.54 (×2) and 3.67 (×2) Å. One O lies 0.48 Å inwards and 0.38 Å sideways from a site of S, with 2 Hf at 1.95 Å. The two sites are 2.54 Å apart. Of the host's atoms, these have drawn together: Hf–Hf from 3.65 to 3.29 Å. The Mn and the O are 2.85 Å apart."}, {"higher_by_eV": {"HSE06": 0.5}, "net_spin_μB": 5, "structure": "One Mn lies 0.13 Å along the normal and 0.53 Å sideways from a site of Hf, with 1 O at 2.08 Å, 5 S at 2.41, 2.50 (×2), 2.66 and 2.73 Å and 3 Hf at 3.12, 3.27 and 3.38 Å. One O lies 0.74 Å inwards and 0.29 Å sideways from a site of S, with 2 Hf at 2.02 Å and 1 Mn at 2.08 Å. The two sites are 2.55 Å apart. Of the host's atoms, these have drawn together: S–S from 3.56 to 2.18 Å. The sheet bends by 0.3 Å across the cell. The Mn and the O are 2.07 Å apart."}]}, {"charge": -1, "method": "HSE06", "net_spin_μB": 4, "structure": "One Mn lies 0.14 Å along the normal and 0.14 Å sideways from a site of Hf, with 5 S at 2.41 (×4) and 2.56 Å and 6 Hf at 3.50 (×2), 3.54 (×2) and 3.68 (×2) Å. One O lies 0.49 Å inwards and 0.38 Å sideways from a site of S, with 2 Hf at 1.95 Å. The two sites are 2.55 Å apart. Of the host's atoms, these have drawn together: Hf–Hf from 3.65 to 3.29 Å. The Mn and the O are 2.86 Å apart.", "largest_moments_μB": ["Mn 3.97", "S 0.08"], "Bader_charges_e": ["Mn +1.37", "O -1.27"], "one_electron_levels_in_the_gap_eV": {"HSE06": ["1.81: up, empty, 56% on S, 29% on Mn, 14% on Hf"], "r²SCAN+rVV10 with spin–orbit coupling": ["0.10: filled", "1.28: empty"]}, "charge_correction_eV": 0.47, "nearest_atoms": ["Mn 0.00 -1.31 -0.20", "O 0.00 1.31 0.94", "Hf -1.65 1.96 0.11", "Hf 1.65 1.96 0.11", "S 1.67 -2.22 1.27", "S -1.67 -2.22 1.27", "S 1.70 -0.13 -1.41", "S -1.70 -0.13 -1.41", "S 0.00 -3.41 -1.67", "S 0.00 3.13 -1.47", "S -1.81 4.13 1.46", "S 1.81 4.13 1.46", "Hf 1.77 -4.33 -0.20", "Hf -1.77 -4.33 -0.19", "Hf 3.53 -1.16 -0.05", "Hf -3.53 -1.16 -0.04", "S -3.59 0.92 1.44", "S 3.59 0.92 1.43"]}, {"charge": -2, "method": "HSE06", "net_spin_μB": 5, "structure": "One Mn lies 0.19 Å along the normal and 0.10 Å sideways from a site of Hf, with 5 S at 2.54, 2.57 (×2) and 2.61 (×2) Å and 6 Hf at 3.49 (×2), 3.53 (×2) and 3.59 (×2) Å. One O lies 0.63 Å inwards and 0.30 Å sideways from a site of S, with 2 Hf at 1.96 Å. The two sites are 2.55 Å apart. The Mn and the O are 2.71 Å apart.", "largest_moments_μB": ["Mn 4.53", "S 0.06", "S 0.06", "S 0.06", "S 0.06", "S 0.06"], "Bader_charges_e": ["Mn +1.31", "O -1.28"], "one_electron_levels_in_the_gap_eV": {"HSE06": ["0.11: up, filled, 82% on S, 10% on Mn, 7% on Hf", "0.56: up, filled, 69% on S, 23% on Mn, 8% on Hf"], "r²SCAN+rVV10 with spin–orbit coupling": ["0.31: filled", "0.86: filled"]}, "charge_correction_eV": 1.9, "nearest_atoms": ["Mn 0.00 -1.26 -0.28", "O 0.00 1.26 0.71", "Hf -1.66 1.93 -0.09", "Hf 1.66 1.92 -0.09", "S 1.81 -2.21 1.35", "S -1.81 -2.21 1.35", "S 0.00 -3.43 -1.58", "S 1.87 -0.07 -1.58", "S -1.87 -0.07 -1.58", "S 0.00 3.17 -1.62", "S -1.80 4.10 1.35", "S 1.80 4.10 1.35", "Hf 1.78 -4.25 -0.06", "Hf -1.78 -4.25 -0.06", "Hf 3.53 -1.14 -0.08", "Hf -3.53 -1.14 -0.08", "S -3.57 0.97 1.36", "S 3.57 0.97 1.35"]}], "lowest_neutral_shapes_of_the_search": [{"method": "r²SCAN+rVV10, roughly, in the small cell", "above_the_lowest_eV": 0.0, "net_spin_μB": 3, "structure": "One Mn lies 0.11 Å along the normal and 0.05 Å sideways from a site of Hf, with 1 O at 2.21 Å, 5 S at 2.34 and 2.40 (×4) Å and 6 Hf at 3.43 (×2), 3.61 (×2) and 3.67 (×2) Å. One O lies 0.73 Å inwards from a site of S, with 2 Hf at 2.03 Å and 1 Mn at 2.21 Å. The two sites are 2.55 Å apart. The Mn and the O are 2.22 Å apart."}, {"method": "r²SCAN+rVV10, roughly, in the small cell", "above_the_lowest_eV": 0.87, "net_spin_μB": 5, "structure": "One Mn lies 0.09 Å along the normal and 0.08 Å sideways from a site of Hf, with 5 S at 2.37, 2.41 (×3) and 2.61 Å and 6 Hf at 3.46 (×2), 3.56, 3.60, 3.70 and 3.74 Å. One O lies 0.57 Å inwards and 0.26 Å sideways from a site of S, with 2 Hf at 1.98 Å. The two sites are 2.54 Å apart. The Mn and the O are 2.48 Å apart."}, {"method": "r²SCAN+rVV10, roughly, in the small cell", "above_the_lowest_eV": 1.16, "net_spin_μB": 1, "structure": "One Mn lies 0.19 Å along the normal and 0.18 Å sideways from a site of Hf, with 5 S at 2.21, 2.34 (×2) and 2.36 (×2) Å and 6 Hf at 3.51 (×2), 3.59 (×2) and 3.66 (×2) Å. One O lies 0.56 Å inwards and 0.24 Å sideways from a site of S, with 2 Hf at 1.97 Å. The two sites are 2.55 Å apart. The Mn and the O are 2.74 Å apart."}], "run_times": ["r²SCAN+rVV10 single point in our DFT code (36 atoms): 14 s on 4 vCPUs (AMD EPYC).", "r²SCAN+rVV10 rough relaxations of the search, up to eight in turn, in our DFT code, 19 runs (36 atoms): 75 to 1,369 s each on 4 vCPUs (AMD EPYC 9755).", "relaxations with a learned potential, and not DFT (36 atoms): 5 s on one shared H100.", "r²SCAN+rVV10 single point in our DFT code, 7 runs (108 atoms): 45 to 272 s each on 16 vCPUs (AMD EPYC, AMD EPYC 9755).", "r²SCAN+rVV10 relaxation in our DFT code, 10 runs (108 atoms): 377 to 1,062 s each on 16 vCPUs (AMD EPYC 9755).", "HSE06 single point in our DFT code (108 atoms): 14 s on one H200.", "HSE06 relaxation in our DFT code, 18 runs (108 atoms): 25 to 57 s each on one H100.", "HSE06 search for a lower electronic state in our DFT code, 5 runs (108 atoms): 57 to 76 s each on one H100.", "r²SCAN+rVV10 search for a lower electronic state in our DFT code, 5 runs (108 atoms): 676 to 791 s each on 16 vCPUs (AMD EPYC 9755).", "screened hybrid single point in our DFT code (108 atoms): 819 s on 16 vCPUs (AMD EPYC).", "screened hybrid single point with a search for a lower electronic state in our DFT code, 5 runs (108 atoms): 145 to 157 s each on one H100.", "rev-vdW-DF2 single point in our DFT code (108 atoms): 36 s on 16 vCPUs (AMD EPYC).", "rev-vdW-DF2 relaxation with a search for a lower electronic state in our DFT code, 5 runs (108 atoms): 538 to 774 s each on 16 vCPUs (AMD EPYC 9755).", "r²SCAN+rVV10 spin–orbit single point in our DFT code (108 atoms): 107 s on 32 vCPUs (AMD EPYC).", "r²SCAN+rVV10 spin–orbit single point with a search for a lower electronic state in our DFT code, 5 runs (108 atoms): 42 to 71 s each on one H100."]}